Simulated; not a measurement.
{"formula": "YbPdF6", "space_group": "R-3", "property": "orbital make-up of the electronic states", "method": {"name": "r²SCAN, with Löwdin's projections of the states", "program": "our DFT code", "known_error": "In our tests on 61 crystals, our DFT code and VASP agreed within 0.05 eV on a centre and 1 point on a share nine times in ten, but another choice of orbitals often changes a share by 10 to 60% of itself, and typically moves a centre by 0.1 eV, or by 0.3 for an early metal's d and 0.7 for a metal's p."}, "notes": ["Our DFT code projects the states on free atoms' orbitals, made orthogonal by Löwdin's method, and our own script averages over energy, so counts and shares are approximate.", "A shell's centre is the mean energy of the middle 80% of its filled states, over all its element's atoms, and its marks are the means around their 10% and 90% points. Its count includes its share of the bonds, so a formally empty shell has one too.", "What a shell has below the lowest energy that is counted, as in the 2s bands of N, O and F, is left out, so its count can be short.", "Energies are from the valence-band top, and states are counted down to −12 eV. A shell may have gaps between its marks, so its centre is a mean and needn't be a level. Weight in a distant band can pull a mark far out, and the centre too.", "The shares of the highest filled and the lowest empty state are means over any states that are degenerate with them. Those within 0.3 eV can differ, since a flatter band nearby can outweigh that state.", "The rest of the states lies in shells that aren't named, such as most elements' outer s, or in no orbital, as between the atoms. Most metals' empty p shells aren't projected on, so their neighbours' counts and shares take in part of that weight.", "The d shell of Yb is wide enough to take in part of the neighbours' states, so its weight in the filled states can be too high.", "These states are calculated without spin–orbit coupling, which would split Yb 4f.", "The remaining notes are on the crystal's structure and ground state.", "r²SCAN binds trivalent Yb too weakly, by about 0.6 eV for each Yb atom beyond its usual error, and divalent YbCl₂ by 0.4, in our tests against measurement. It also puts Yb's filled 4f levels too high, which narrows the gap of a compound of divalent Yb or closes it.", "Beside the open 4f shell of trivalent Ce, Eu or Yb, the gap in r²SCAN usually opens at the 4f levels, and was 4 to 8 times too narrow in our tests on five oxides.", "r²SCAN can choose the wrong magnetic order, or give one to a crystal that really has none."], "caution": "The crystal's structure or ground state is in some doubt; see the notes after the results.", "values": {"filled_shells": {"Yb 5d": {"electrons_per_atom": 0.9, "centre_eV": -4.45, "lower_mark_eV": -6.2, "upper_mark_eV": -2.4}, "Yb 4f": {"electrons_per_atom": 13.1, "centre_eV": -1.59, "lower_mark_eV": -2.8, "upper_mark_eV": -0.7}, "Pd 4d": {"electrons_per_atom": 7.9, "centre_eV": -3.33, "lower_mark_eV": -6.5, "upper_mark_eV": -1.1}, "F 2p": {"electrons_per_atom": 5.5, "centre_eV": -4.09, "lower_mark_eV": -5.9, "upper_mark_eV": -2.3}}, "shares_within_0.3_eV_of_the_valence_band_top_percent": {"Pd 4d": 40, "F 2p": 34, "Yb 4f": 21, "Yb 5d": 1, "the rest": 4}, "shares_within_0.3_eV_of_the_conduction_band_bottom_percent": {"Yb 4f": 78, "F 2p": 11, "Pd 4d": 9, "the rest": 1}, "shares_of_the_highest_filled_state_percent": {"Yb 4f": 34, "Pd 4d": 32, "F 2p": 31, "the rest": 3}, "shares_of_the_lowest_empty_state_percent": {"Yb 4f": 94, "F 2p": 4, "Pd 4d": 1, "the rest": 1}}, "structure": {"cell": {"a": 5.271, "c": 14.728}, "sites": [["Yb", "3a", 0, 0, 0], ["Pd", "3b", 0, 0, 0.5], ["F", "18f", 0.022, 0.3186, 0.5811]], "relaxed_in": "r²SCAN", "starting_structure": "a calculated one from the Alexandria database"}, "ground_state": {"method": "r²SCAN", "program": "our DFT code", "energy_above_hull_meV_per_atom": 84, "magnetic_order": "ferrimagnetic"}, "notes_on_the_results": {"notes": ["The remaining notes are on the crystal's structure and ground state.", "A distortion to a lower symmetry strains the crystal by up to 2.3% and shifts atoms by up to 0.07 Å, which is averaged out in the structure that is given."]}, "run_times": {"this_property": ["Our DFT code, r²SCAN single point with density of states (8 atoms, 336 k-points, 2,184-point k-mesh for the density of states, spin-polarised): 6.3 min on 16 vCPUs (Intel Xeon)."]}}